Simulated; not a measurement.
{"material": "amorphous Be₀.₇Y₀.₃O₁.₁₅ on GaN", "family": "amorphous insulators on GaN and silicon carbide", "design": {"channel": "GaN", "host": "Be", "guest": "Y", "share": 0.3, "nitrogen": 0}, "what": "one periodic stack of amorphous Be₀.₇Y₀.₃O₁.₁₅ and GaN(0001), with two interfaces", "formula": "Be42Ga120Y18H18N120O78", "method": "Quenched from the melt with the learned potential PET-MAD, and partly relaxed in r²SCAN with the channel's inner planes held. The barriers use this stack's line-up, HSE06 edges for the channel, and dielectric-dependent PBE0 edges for the vibrating glass. The channel is two mirrored halves, whose backs are capped with hydrogen and face each other across a gap.", "check_against_measurements": {"summary": "Barriers for holes were compared with 18 photoemission values from three groups, mostly of simple oxides on GaN. A change of insulator within one group's values was 0.63 eV off, against 1.03 eV for predicting no change, but among the metal oxides alone it was hardly better than predicting no change. Barriers for electrons failed the same check (1.6 eV off, no better than no change), and oxynitrides, the interface's own dipole and the other properties are unchecked.", "properties": {"barrier for holes": {"bar": "missed, with an error in a change of 0.63 eV, where 0.5 was allowed and predicting no change gives 1.03", "least_change_taken_as_resolved": "0.65 eV"}}, "failed": {"barrier for electrons": "an error in a change of 1.63 eV, against a bar of 0.50 and 1.60 for predicting no change"}}, "known_limit": "Against 12 measured cases on GaN and SiC, ten of this method's conduction edges were within about 0.8 eV, as often high as low. MgO's was about 3 eV too low, and that of an oxide of Al and Ti 1.5 eV too high. So a change in the barrier for electrons between insulators was no better than predicting none.", "caveats": ["By our own rule, a cell is partly crystallised if its cations' strongest Bragg peak is over half a perfect crystal's. Glassy ones have 0.15 to 0.4 of it, and some lie between.", "The hybrid's gaps of these glasses can miss those of real films by about 2 eV either way. Silica's is 9.9 eV against a measured 8.9 (Afanas'ev and Stesmans, 2000), and MgO's barriers on GaN are 2.3 eV for holes and 0.1 for electrons, against a measured 1.2 and 2.8 (Supardan and colleagues, 2019)."], "quench_ps": 13.8, "partly_crystallised": false, "strongest_bragg_peak_of_the_cations": 0.112, "barriers_ev": {"electrons": 1.821, "holes": 1.963}, "r2scan_gap_at_one_k_point_ev": 2.211, "largest_force_left_ev_angstrom": 0.065, "structure_from_learned_potential": {"lattice_angstrom": [[9.567, 5.524, 0.0], [-9.567, 5.524, 0.0], [0.0, 0.0, 44.892]], "sites_fractional": [["Ga", 0.9952, 0.499, 0.6235], ["Ga", 0.1697, 0.832, 0.6264], ["Ga", 0.0076, 0.0057, 0.6289], ["Ga", 0.1621, 0.3364, 0.6248], ["Ga", 0.3298, 0.661, 0.6254], ["Ga", 0.3383, 0.1657, 0.622], ["Ga", 0.4986, 0.4929, 0.6253], ["Ga", 0.6672, 0.835, 0.6266], ["Ga", 0.4977, 0.9943, 0.627], ["Ga", 0.6679, 0.3317, 0.6219], ["Ga", 0.8333, 0.6648, 0.6239], ["Ga", 0.8272, 0.16, 0.6258], ["N", 0.165, 0.664, 0.6105], ["N", 0.3342, 0.9958, 0.6105], ["N", 0.17, 0.1714, 0.6113], ["N", 0.3339, 0.4982, 0.6111], ["N", 0.498, 0.829, 0.6116], ["N", 0.5023, 0.3336, 0.6084], ["N", 0.6639, 0.6661, 0.612], ["N", 0.8373, 0.9981, 0.612], ["N", 0.6614, 0.1598, 0.6106], ["N", 0.8323, 0.5, 0.6084], ["N", 0.0031, 0.8358, 0.6127], ["N", 0.9931, 0.329, 0.6109], ["Ga", 0.1666, 0.6667, 0.5673], ["Ga", 0.3338, 0.9986, 0.5672], ["Ga", 0.1665, 0.1671, 0.5676], ["Ga", 0.3337, 0.5, 0.5674], ["Ga", 0.4999, 0.8329, 0.5679], ["Ga", 0.5004, 0.334, 0.5661], ["Ga", 0.666, 0.6668, 0.5678], ["Ga", 0.8344, 0.9995, 0.5682], ["Ga", 0.6656, 0.165, 0.5672], ["Ga", 0.8335, 0.5003, 0.566], ["Ga", 0.0011, 0.8346, 0.5683], ["Ga", 0.9987, 0.3324, 0.5673], ["N", 0.0, 0.5, 0.5529], ["N", 0.1667, 0.8333, 0.5529], ["N", 0.0, 0.0, 0.5529], ["N", 0.1667, 0.3333, 0.5529], ["N", 0.3333, 0.6667, 0.5529], ["N", 0.3333, 0.1667, 0.5529], ["N", 0.5, 0.5, 0.5529], ["N", 0.6667, 0.8333, 0.5529], ["N", 0.5, 0.0, 0.5529], ["N", 0.6667, 0.3333, 0.5529], ["N", 0.8333, 0.6667, 0.5529], ["N", 0.8333, 0.1667, 0.5529], ["Ga", 0.0, 0.5, 0.5093], ["Ga", 0.1667, 0.8333, 0.5093], ["Ga", 0.0, 0.0, 0.5093], ["Ga", 0.1667, 0.3333, 0.5093], ["Ga", 0.3333, 0.6667, 0.5093], ["Ga", 0.3333, 0.1667, 0.5093], ["Ga", 0.5, 0.5, 0.5093], ["Ga", 0.6667, 0.8333, 0.5093], ["Ga", 0.5, 0.0, 0.5093], ["Ga", 0.6667, 0.3333, 0.5093], ["Ga", 0.8333, 0.6667, 0.5093], ["Ga", 0.8333, 0.1667, 0.5093], ["N", 0.1667, 0.6667, 0.495], ["N", 0.3333, 1.0, 0.495], ["N", 0.1667, 0.1667, 0.495], ["N", 0.3333, 0.5, 0.495], ["N", 0.5, 0.8333, 0.495], ["N", 0.5, 0.3333, 0.495], ["N", 0.6667, 0.6667, 0.495], ["N", 0.8333, 1.0, 0.495], ["N", 0.6667, 0.1667, 0.495], ["N", 0.8333, 0.5, 0.495], ["N", 0.0, 0.8333, 0.495], ["N", 1.0, 0.3333, 0.495], ["Ga", 0.1667, 0.6667, 0.4514], ["Ga", 0.3333, 1.0, 0.4514], ["Ga", 0.1667, 0.1667, 0.4514], ["Ga", 0.3333, 0.5, 0.4514], ["Ga", 0.5, 0.8333, 0.4514], ["Ga", 0.5, 0.3333, 0.4514], ["Ga", 0.6667, 0.6667, 0.4514], ["Ga", 0.8333, 1.0, 0.4514], ["Ga", 0.6667, 0.1667, 0.4514], ["Ga", 0.8333, 0.5, 0.4514], ["Ga", 0.0, 0.8333, 0.4514], ["Ga", 1.0, 0.3333, 0.4514], ["N", 0.0, 0.5, 0.4372], ["N", 0.1667, 0.8333, 0.4372], ["N", 0.0, 0.0, 0.4372], ["N", 0.1667, 0.3333, 0.4372], ["N", 0.3333, 0.6667, 0.4372], ["N", 0.3333, 0.1667, 0.4372], ["N", 0.5, 0.5, 0.4372], ["N", 0.6667, 0.8333, 0.4372], ["N", 0.5, 0.0, 0.4372], ["N", 0.6667, 0.3333, 0.4372], ["N", 0.8333, 0.6667, 0.4372], ["N", 0.8333, 0.1667, 0.4372], ["Ga", 0.0, 0.5, 0.3936], ["Ga", 0.1667, 0.8333, 0.3936], ["Ga", 0.0, 0.0, 0.3936], ["Ga", 0.1667, 0.3333, 0.3936], ["Ga", 0.3333, 0.6667, 0.3936], ["Ga", 0.3333, 0.1667, 0.3936], ["Ga", 0.5, 0.5, 0.3936], ["Ga", 0.6667, 0.8333, 0.3936], ["Ga", 0.5, 0.0, 0.3936], ["Ga", 0.6667, 0.3333, 0.3936], ["Ga", 0.8333, 0.6667, 0.3936], ["Ga", 0.8333, 0.1667, 0.3936], ["N", 0.1667, 0.6667, 0.3793], ["N", 0.3333, 1.0, 0.3793], ["N", 0.1667, 0.1667, 0.3793], ["N", 0.3333, 0.5, 0.3793], ["N", 0.5, 0.8333, 0.3793], ["N", 0.5, 0.3333, 0.3793], ["N", 0.6667, 0.6667, 0.3793], ["N", 0.8333, 1.0, 0.3793], ["N", 0.6667, 0.1667, 0.3793], ["N", 0.8333, 0.5, 0.3793], ["N", 0.0, 0.8333, 0.3793], ["N", 1.0, 0.3333, 0.3793], ["H", 0.3333, 1.0, 0.3566], ["H", 0.1667, 0.1667, 0.3566], ["H", 0.3333, 0.5, 0.3566], ["H", 0.5, 0.8333, 0.3566], ["H", 0.6667, 0.6667, 0.3566], ["H", 0.6667, 0.1667, 0.3566], ["H", 0.8333, 0.5, 0.3566], ["H", 0.0, 0.8333, 0.3566], ["H", 1.0, 0.3333, 0.3566], ["Ga", 0.9999, 0.5059, 0.9997], ["Ga", 0.1662, 0.8385, 0.0021], ["Ga", 0.9995, 0.0052, 0.0001], ["Ga", 0.1708, 0.342, 0.9996], ["Ga", 0.3304, 0.6732, 0.0016], ["Ga", 0.3336, 0.1683, 0.9993], ["Ga", 0.5011, 0.5059, 0.9994], ["Ga", 0.6712, 0.8334, 0.9991], ["Ga", 0.4983, 0.0015, 0.0003], ["Ga", 0.67, 0.3421, 0.0001], ["Ga", 0.8324, 0.667, 0.0001], ["Ga", 0.8349, 0.1706, 0.0012], ["N", 0.1642, 0.6711, 0.0156], ["N", 0.3348, 0.0031, 0.0151], ["N", 0.1695, 0.1731, 0.0141], ["N", 0.3359, 0.5083, 0.0142], ["N", 0.504, 0.8376, 0.0133], ["N", 0.4987, 0.3355, 0.0131], ["N", 0.6675, 0.668, 0.0154], ["N", 0.8333, 0.0024, 0.0144], ["N", 0.6642, 0.1694, 0.0134], ["N", 0.835, 0.5031, 0.0155], ["N", 0.9981, 0.8366, 0.0141], ["N", 0.0019, 0.3399, 0.0141], ["Ga", 0.1658, 0.6667, 0.0585], ["Ga", 0.3339, 0.0007, 0.0583], ["Ga", 0.1673, 0.1677, 0.0575], ["Ga", 0.334, 0.5008, 0.0577], ["Ga", 0.5013, 0.834, 0.0575], ["Ga", 0.4998, 0.3337, 0.0572], ["Ga", 0.6668, 0.6666, 0.0579], ["Ga", 0.8333, 0.9997, 0.0578], ["Ga", 0.6663, 0.1672, 0.0575], ["Ga", 0.8339, 0.5006, 0.0581], ["Ga", 0.999, 0.8333, 0.0578], ["Ga", 0.0008, 0.3348, 0.0576], ["N", 0.0, 0.5, 0.0721], ["N", 0.1667, 0.8333, 0.0721], ["N", 0.0, 0.0, 0.0721], ["N", 0.1667, 0.3333, 0.0721], ["N", 0.3333, 0.6667, 0.0721], ["N", 0.3333, 0.1667, 0.0721], ["N", 0.5, 0.5, 0.0721], ["N", 0.6667, 0.8333, 0.0721], ["N", 0.5, 0.0, 0.0721], ["N", 0.6667, 0.3333, 0.0721], ["N", 0.8333, 0.6667, 0.0721], ["N", 0.8333, 0.1667, 0.0721], ["Ga", 0.0, 0.5, 0.1157], ["Ga", 0.1667, 0.8333, 0.1157], ["Ga", 0.0, 0.0, 0.1157], ["Ga", 0.1667, 0.3333, 0.1157], ["Ga", 0.3333, 0.6667, 0.1157], ["Ga", 0.3333, 0.1667, 0.1157], ["Ga", 0.5, 0.5, 0.1157], ["Ga", 0.6667, 0.8333, 0.1157], ["Ga", 0.5, 0.0, 0.1157], ["Ga", 0.6667, 0.3333, 0.1157], ["Ga", 0.8333, 0.6667, 0.1157], ["Ga", 0.8333, 0.1667, 0.1157], ["N", 0.1667, 0.6667, 0.13], ["N", 0.3333, 1.0, 0.13], ["N", 0.1667, 0.1667, 0.13], ["N", 0.3333, 0.5, 0.13], ["N", 0.5, 0.8333, 0.13], ["N", 0.5, 0.3333, 0.13], ["N", 0.6667, 0.6667, 0.13], ["N", 0.8333, 1.0, 0.13], ["N", 0.6667, 0.1667, 0.13], ["N", 0.8333, 0.5, 0.13], ["N", 0.0, 0.8333, 0.13], ["N", 1.0, 0.3333, 0.13], ["Ga", 0.1667, 0.6667, 0.1736], ["Ga", 0.3333, 1.0, 0.1736], ["Ga", 0.1667, 0.1667, 0.1736], ["Ga", 0.3333, 0.5, 0.1736], ["Ga", 0.5, 0.8333, 0.1736], ["Ga", 0.5, 0.3333, 0.1736], ["Ga", 0.6667, 0.6667, 0.1736], ["Ga", 0.8333, 1.0, 0.1736], ["Ga", 0.6667, 0.1667, 0.1736], ["Ga", 0.8333, 0.5, 0.1736], ["Ga", 0.0, 0.8333, 0.1736], ["Ga", 1.0, 0.3333, 0.1736], ["N", 0.0, 0.5, 0.1878], ["N", 0.1667, 0.8333, 0.1878], ["N", 0.0, 0.0, 0.1878], ["N", 0.1667, 0.3333, 0.1878], ["N", 0.3333, 0.6667, 0.1878], ["N", 0.3333, 0.1667, 0.1878], ["N", 0.5, 0.5, 0.1878], ["N", 0.6667, 0.8333, 0.1878], ["N", 0.5, 0.0, 0.1878], ["N", 0.6667, 0.3333, 0.1878], ["N", 0.8333, 0.6667, 0.1878], ["N", 0.8333, 0.1667, 0.1878], ["Ga", 0.0, 0.5, 0.2314], ["Ga", 0.1667, 0.8333, 0.2314], ["Ga", 0.0, 0.0, 0.2314], ["Ga", 0.1667, 0.3333, 0.2314], ["Ga", 0.3333, 0.6667, 0.2314], ["Ga", 0.3333, 0.1667, 0.2314], ["Ga", 0.5, 0.5, 0.2314], ["Ga", 0.6667, 0.8333, 0.2314], ["Ga", 0.5, 0.0, 0.2314], ["Ga", 0.6667, 0.3333, 0.2314], ["Ga", 0.8333, 0.6667, 0.2314], ["Ga", 0.8333, 0.1667, 0.2314], ["N", 0.1667, 0.6667, 0.2457], ["N", 0.3333, 1.0, 0.2457], ["N", 0.1667, 0.1667, 0.2457], ["N", 0.3333, 0.5, 0.2457], ["N", 0.5, 0.8333, 0.2457], ["N", 0.5, 0.3333, 0.2457], ["N", 0.6667, 0.6667, 0.2457], ["N", 0.8333, 1.0, 0.2457], ["N", 0.6667, 0.1667, 0.2457], ["N", 0.8333, 0.5, 0.2457], ["N", 0.0, 0.8333, 0.2457], ["N", 1.0, 0.3333, 0.2457], ["H", 0.3333, 1.0, 0.2684], ["H", 0.1667, 0.1667, 0.2684], ["H", 0.3333, 0.5, 0.2684], ["H", 0.5, 0.8333, 0.2684], ["H", 0.6667, 0.6667, 0.2684], ["H", 0.6667, 0.1667, 0.2684], ["H", 0.8333, 0.5, 0.2684], ["H", 0.0, 0.8333, 0.2684], ["H", 1.0, 0.3333, 0.2684], ["O", 0.924, 0.7955, 0.8869], ["O", 0.5001, 0.2843, 0.708], ["Be", 0.3382, 0.997, 0.9441], ["O", 0.3116, 0.9822, 0.9093], ["Y", 0.2257, 0.2257, 0.8656], ["Be", 0.6858, 0.5426, 0.7866], ["O", 0.6899, 0.8061, 0.9596], ["Y", 0.8838, 0.1393, 0.8102], ["O", 0.4928, 0.7789, 0.9215], ["Y", 0.2636, 0.2642, 0.6875], ["Be", 0.5317, 0.3295, 0.6744], ["Be", 0.7493, 0.8888, 0.8394], ["Be", 0.3923, 0.0002, 0.8374], ["O", 0.8284, 0.4868, 0.7082], ["O", 0.3124, 0.4074, 0.8279], ["Be", 0.593, 0.109, 0.798], ["O", 0.5715, 0.4385, 0.8683], ["Be", 0.8355, 0.5167, 0.9466], ["Be", 0.4187, 0.6981, 0.7795], ["Be", 0.9468, 0.9388, 0.8968], ["O", 0.2175, 0.9743, 0.7768], ["Be", 0.1526, 0.7077, 0.9486], ["O", 0.478, 0.9881, 0.9563], ["Be", 0.3258, 0.7936, 0.6783], ["Be", 0.0448, 0.5453, 0.8264], ["Be", 0.4014, 0.8422, 0.7376], ["O", 0.1283, 0.9031, 0.8322], ["Be", 0.6431, 0.8041, 0.926], ["O", 0.5153, 0.5831, 0.729], ["O", 0.1547, 0.3645, 0.6661], ["O", 0.8144, 0.1671, 0.901], ["O", 0.9292, 0.8454, 0.7695], ["Y", 0.6809, 0.1888, 0.9339], ["Be", 0.3157, 0.7451, 0.8241], ["O", 0.8051, 0.6353, 0.9596], ["O", 0.207, 0.8354, 0.6669], ["O", 0.0816, 0.274, 0.786], ["O", 0.1671, 0.6478, 0.8069], ["Be", 0.6801, 0.6597, 0.9498], ["O", 0.0623, 0.4113, 0.9098], ["O", 0.2695, 0.3367, 0.7331], ["O", 0.1793, 0.3671, 0.9592], ["O", 0.6652, 0.8457, 0.6685], ["Be", 0.6066, 0.99, 0.7485], ["O", 0.6751, 0.4442, 0.7581], ["Y", 0.1607, 0.1376, 0.7569], ["Be", 0.1851, 0.504, 0.6816], ["Be", 0.1575, 0.3231, 0.8167], ["Be", 0.0519, 0.9794, 0.6982], ["O", 0.8359, 0.1691, 0.9608], ["Y", 0.8802, 0.3125, 0.6971], ["Y", 0.2852, 0.5411, 0.9255], ["O", 0.6551, 0.6731, 0.7836], ["Y", 0.5245, 0.592, 0.8281], ["Be", 0.8077, 0.4925, 0.6733], ["Be", 0.3678, 0.4908, 0.7413], ["O", 0.5496, 0.2336, 0.9027], ["Be", 0.3701, 0.3217, 0.8103], ["O", 0.1014, 0.482, 0.7116], ["Be", 0.7761, 0.0316, 0.8847], ["O", 0.9665, 0.8235, 0.7096], ["O", 0.7872, 0.1339, 0.666], ["O", 0.4966, 0.4607, 0.6668], ["Be", 0.8325, 0.4786, 0.7427], ["O", 0.8568, 0.4848, 0.9112], ["O", 0.8073, 0.5599, 0.8119], ["O", 0.1761, 0.8634, 0.9594], ["Y", 0.0931, 0.4737, 0.762], ["O", 0.1527, 0.6741, 0.9149], ["Y", 0.1546, 0.8119, 0.877], ["O", 0.0602, 0.0508, 0.6679], ["O", 0.676, 0.3488, 0.6629], ["O", 0.0568, 0.2592, 0.8448], ["O", 0.4428, 0.0295, 0.8047], ["O", 0.0335, 0.0252, 0.9594], ["O", 0.8551, 0.3345, 0.7477], ["O", 0.6581, 0.6569, 0.9134], ["O", 0.6751, 0.2736, 0.7964], ["O", 0.7003, 0.3638, 0.9593], ["Be", 0.5352, 0.3293, 0.7392], ["O", 0.697, 0.0861, 0.7776], ["O", 0.0671, 0.0868, 0.8965], ["Be", 0.6007, 0.7162, 0.7484], ["O", 0.0163, 0.585, 0.8574], ["O", 0.4357, 0.7213, 0.8134], ["O", 0.2447, 0.1729, 0.8124], ["O", 0.3021, 0.7064, 0.9615], ["O", 0.9606, 0.0432, 0.7293], ["O", 0.4165, 0.1324, 0.8574], ["O", 0.3178, 0.5569, 0.7658], ["Be", 0.7511, 0.766, 0.8889], ["Y", 0.8055, 0.5755, 0.8656], ["Be", 0.5771, 0.2944, 0.8658], ["O", 0.3202, 0.3812, 0.9015], ["Be", 0.8025, 0.9793, 0.7237], ["O", 0.9612, 0.4961, 0.664], ["O", 0.5276, 0.4128, 0.804], ["O", 0.9904, 0.6066, 0.7537], ["Be", 0.4337, 0.8307, 0.9447], ["O", 0.816, 0.9219, 0.8088], ["Y", 0.0107, 0.1973, 0.9326], ["Be", 0.0152, 0.5243, 0.9197], ["O", 0.7313, 0.3438, 0.8528], ["O", 0.3334, 0.8491, 0.8491], ["O", 0.7394, 0.8195, 0.7312], ["Y", 0.9256, 0.3463, 0.8699], ["Y", 0.3814, 0.0444, 0.6997], ["Y", 0.0406, 0.7574, 0.7906], ["O", 0.2046, 0.0673, 0.7139], ["Be", 0.5685, 0.3216, 0.784], ["Be", 0.7869, 0.3974, 0.8185], ["Be", 0.2067, 0.0194, 0.8099], ["Be", 0.6597, 0.9886, 0.68], ["Y", 0.5199, 0.4164, 0.9174], ["O", 0.6958, 0.0283, 0.7177], ["O", 0.5112, 0.8107, 0.7549], ["O", 0.4439, 0.2174, 0.7641], ["Y", 0.6637, 0.6681, 0.6907], ["O", 0.7599, 0.0258, 0.8513], ["O", 0.2938, 0.7949, 0.7136], ["O", 0.0042, 0.5576, 0.9594], ["O", 0.5168, 0.5248, 0.9588], ["O", 0.7877, 0.9164, 0.9031], ["Be", 0.7972, 0.8148, 0.786], ["O", 0.3154, 0.1218, 0.9583], ["O", 0.9346, 0.3936, 0.8162], ["Y", 0.0478, 0.6805, 0.7025], ["O", 0.2983, 0.6465, 0.6669], ["O", 0.3863, 0.1839, 0.6618], ["O", 0.4613, 0.0009, 0.7456], ["O", 0.8163, 0.6352, 0.6644], ["Be", 0.1563, 0.0038, 0.9544], ["Be", 0.4195, 0.1015, 0.891], ["Be", 0.3847, 0.0509, 0.7715], ["O", 0.6989, 0.7452, 0.8553], ["Be", 0.9037, 0.8647, 0.7361], ["Be", 0.7502, 0.2438, 0.7694], ["O", 0.4908, 0.955, 0.6694]]}, "structure_after_r2scan": {"lattice_angstrom": [[9.567, 5.524, 0.0], [-9.567, 5.524, 0.0], [0.0, 0.0, 44.892]], "sites_fractional": [["Ga", 0.9951, 0.4989, 0.6236], ["Ga", 0.1696, 0.8314, 0.6267], ["Ga", 0.0082, 0.0049, 0.6283], ["Ga", 0.1628, 0.3361, 0.6246], ["Ga", 0.3299, 0.6607, 0.6252], ["Ga", 0.3392, 0.1648, 0.6221], ["Ga", 0.4984, 0.4921, 0.6251], ["Ga", 0.6672, 0.8343, 0.6264], ["Ga", 0.4978, 0.9934, 0.627], ["Ga", 0.6682, 0.3312, 0.6219], ["Ga", 0.8328, 0.6643, 0.6239], ["Ga", 0.8272, 0.1593, 0.6259], ["N", 0.1651, 0.6638, 0.6106], ["N", 0.3343, 0.9948, 0.6106], ["N", 0.1712, 0.1714, 0.6113], ["N", 0.3342, 0.4981, 0.6109], ["N", 0.4981, 0.8288, 0.6115], ["N", 0.5028, 0.333, 0.6084], ["N", 0.6638, 0.6655, 0.6118], ["N", 0.8377, 0.9979, 0.6119], ["N", 0.6616, 0.1592, 0.6107], ["N", 0.8323, 0.4997, 0.6083], ["N", 0.0032, 0.8349, 0.6126], ["N", 0.9933, 0.3288, 0.6111], ["Ga", 0.1665, 0.6668, 0.5674], ["Ga", 0.3339, 0.9986, 0.5673], ["Ga", 0.1667, 0.1672, 0.5676], ["Ga", 0.3338, 0.5001, 0.5674], ["Ga", 0.4998, 0.833, 0.5678], ["Ga", 0.5006, 0.334, 0.5661], ["Ga", 0.6659, 0.6667, 0.5678], ["Ga", 0.8345, 0.9996, 0.5681], ["Ga", 0.6655, 0.1648, 0.5673], ["Ga", 0.8334, 0.5003, 0.566], ["Ga", 0.0012, 0.8344, 0.5683], ["Ga", 0.9986, 0.3324, 0.5674], ["N", 0.0, 0.5, 0.5529], ["N", 0.1667, 0.8333, 0.5529], ["N", 0.0, 0.0, 0.5529], ["N", 0.1667, 0.3333, 0.5529], ["N", 0.3333, 0.6667, 0.5529], ["N", 0.3333, 0.1667, 0.5529], ["N", 0.5, 0.5, 0.5529], ["N", 0.6667, 0.8333, 0.5529], ["N", 0.5, 0.0, 0.5529], ["N", 0.6667, 0.3333, 0.5529], ["N", 0.8333, 0.6667, 0.5529], ["N", 0.8333, 0.1667, 0.5529], ["Ga", 0.0, 0.5, 0.5093], ["Ga", 0.1667, 0.8333, 0.5093], ["Ga", 0.0, 0.0, 0.5093], ["Ga", 0.1667, 0.3333, 0.5093], ["Ga", 0.3333, 0.6667, 0.5093], ["Ga", 0.3333, 0.1667, 0.5093], ["Ga", 0.5, 0.5, 0.5093], ["Ga", 0.6667, 0.8333, 0.5093], ["Ga", 0.5, 0.0, 0.5093], ["Ga", 0.6667, 0.3333, 0.5093], ["Ga", 0.8333, 0.6667, 0.5093], ["Ga", 0.8333, 0.1667, 0.5093], ["N", 0.1667, 0.6667, 0.495], ["N", 0.3333, 1.0, 0.495], ["N", 0.1667, 0.1667, 0.495], ["N", 0.3333, 0.5, 0.495], ["N", 0.5, 0.8333, 0.495], ["N", 0.5, 0.3333, 0.495], ["N", 0.6667, 0.6667, 0.495], ["N", 0.8333, 1.0, 0.495], ["N", 0.6667, 0.1667, 0.495], ["N", 0.8333, 0.5, 0.495], ["N", 0.0, 0.8333, 0.495], ["N", 1.0, 0.3333, 0.495], ["Ga", 0.1667, 0.6667, 0.4514], ["Ga", 0.3333, 1.0, 0.4514], ["Ga", 0.1667, 0.1667, 0.4514], ["Ga", 0.3333, 0.5, 0.4514], ["Ga", 0.5, 0.8333, 0.4514], ["Ga", 0.5, 0.3333, 0.4514], ["Ga", 0.6667, 0.6667, 0.4514], ["Ga", 0.8333, 1.0, 0.4514], ["Ga", 0.6667, 0.1667, 0.4514], ["Ga", 0.8333, 0.5, 0.4514], ["Ga", 0.0, 0.8333, 0.4514], ["Ga", 1.0, 0.3333, 0.4514], ["N", 0.0, 0.5, 0.4372], ["N", 0.1667, 0.8333, 0.4372], ["N", 0.0, 0.0, 0.4372], ["N", 0.1667, 0.3333, 0.4372], ["N", 0.3333, 0.6667, 0.4372], ["N", 0.3333, 0.1667, 0.4372], ["N", 0.5, 0.5, 0.4372], ["N", 0.6667, 0.8333, 0.4372], ["N", 0.5, 0.0, 0.4372], ["N", 0.6667, 0.3333, 0.4372], ["N", 0.8333, 0.6667, 0.4372], ["N", 0.8333, 0.1667, 0.4372], ["Ga", 0.0, 0.5, 0.3936], ["Ga", 0.1667, 0.8333, 0.3936], ["Ga", 0.0, 0.0, 0.3936], ["Ga", 0.1667, 0.3333, 0.3936], ["Ga", 0.3333, 0.6667, 0.3936], ["Ga", 0.3333, 0.1667, 0.3936], ["Ga", 0.5, 0.5, 0.3936], ["Ga", 0.6667, 0.8333, 0.3936], ["Ga", 0.5, 0.0, 0.3936], ["Ga", 0.6667, 0.3333, 0.3936], ["Ga", 0.8333, 0.6667, 0.3936], ["Ga", 0.8333, 0.1667, 0.3936], ["N", 0.1667, 0.6667, 0.3793], ["N", 0.3333, 1.0, 0.3793], ["N", 0.1667, 0.1667, 0.3793], ["N", 0.3333, 0.5, 0.3793], ["N", 0.5, 0.8333, 0.3793], ["N", 0.5, 0.3333, 0.3793], ["N", 0.6667, 0.6667, 0.3793], ["N", 0.8333, 1.0, 0.3793], ["N", 0.6667, 0.1667, 0.3793], ["N", 0.8333, 0.5, 0.3793], ["N", 0.0, 0.8333, 0.3793], ["N", 1.0, 0.3333, 0.3793], ["H", 0.3333, 1.0, 0.3566], ["H", 0.1667, 0.1667, 0.3566], ["H", 0.3333, 0.5, 0.3566], ["H", 0.5, 0.8333, 0.3566], ["H", 0.6667, 0.6667, 0.3566], ["H", 0.6667, 0.1667, 0.3566], ["H", 0.8333, 0.5, 0.3566], ["H", 0.0, 0.8333, 0.3566], ["H", 1.0, 0.3333, 0.3566], ["Ga", 0.9995, 0.5039, 0.9997], ["Ga", 0.1658, 0.836, 0.0019], ["Ga", 0.9993, 0.003, 0.9998], ["Ga", 0.1701, 0.3396, 0.9994], ["Ga", 0.3302, 0.6709, 0.0015], ["Ga", 0.3327, 0.1657, 0.9991], ["Ga", 0.5003, 0.503, 0.9993], ["Ga", 0.6706, 0.8308, 0.9988], ["Ga", 0.4976, 0.9989, 0.0001], ["Ga", 0.6698, 0.3401, 0.0001], ["Ga", 0.8318, 0.6647, 0.9998], ["Ga", 0.8347, 0.1685, 0.0011], ["N", 0.1642, 0.6693, 0.0154], ["N", 0.3345, 0.0009, 0.0149], ["N", 0.1691, 0.1711, 0.0139], ["N", 0.3354, 0.5061, 0.0141], ["N", 0.5037, 0.8356, 0.0132], ["N", 0.4983, 0.3332, 0.013], ["N", 0.6671, 0.6658, 0.0151], ["N", 0.8331, 0.0, 0.0142], ["N", 0.6639, 0.1673, 0.0133], ["N", 0.8349, 0.5017, 0.0154], ["N", 0.9979, 0.8345, 0.0139], ["N", 0.0015, 0.3381, 0.014], ["Ga", 0.1657, 0.6666, 0.0584], ["Ga", 0.3338, 0.0005, 0.0582], ["Ga", 0.1672, 0.1675, 0.0574], ["Ga", 0.3339, 0.5005, 0.0576], ["Ga", 0.5014, 0.8338, 0.0574], ["Ga", 0.4996, 0.3334, 0.0572], ["Ga", 0.6668, 0.6664, 0.0578], ["Ga", 0.8332, 0.9994, 0.0576], ["Ga", 0.6661, 0.1669, 0.0575], ["Ga", 0.8339, 0.5006, 0.0581], ["Ga", 0.9989, 0.8331, 0.0577], ["Ga", 0.0007, 0.3346, 0.0576], ["N", 0.0, 0.5, 0.0721], ["N", 0.1667, 0.8333, 0.0721], ["N", 0.0, 0.0, 0.0721], ["N", 0.1667, 0.3333, 0.0721], ["N", 0.3333, 0.6667, 0.0721], ["N", 0.3333, 0.1667, 0.0721], ["N", 0.5, 0.5, 0.0721], ["N", 0.6667, 0.8333, 0.0721], ["N", 0.5, 0.0, 0.0721], ["N", 0.6667, 0.3333, 0.0721], ["N", 0.8333, 0.6667, 0.0721], ["N", 0.8333, 0.1667, 0.0721], ["Ga", 0.0, 0.5, 0.1157], ["Ga", 0.1667, 0.8333, 0.1157], ["Ga", 0.0, 0.0, 0.1157], ["Ga", 0.1667, 0.3333, 0.1157], ["Ga", 0.3333, 0.6667, 0.1157], ["Ga", 0.3333, 0.1667, 0.1157], ["Ga", 0.5, 0.5, 0.1157], ["Ga", 0.6667, 0.8333, 0.1157], ["Ga", 0.5, 0.0, 0.1157], ["Ga", 0.6667, 0.3333, 0.1157], ["Ga", 0.8333, 0.6667, 0.1157], ["Ga", 0.8333, 0.1667, 0.1157], ["N", 0.1667, 0.6667, 0.13], ["N", 0.3333, 1.0, 0.13], ["N", 0.1667, 0.1667, 0.13], ["N", 0.3333, 0.5, 0.13], ["N", 0.5, 0.8333, 0.13], ["N", 0.5, 0.3333, 0.13], ["N", 0.6667, 0.6667, 0.13], ["N", 0.8333, 1.0, 0.13], ["N", 0.6667, 0.1667, 0.13], ["N", 0.8333, 0.5, 0.13], ["N", 0.0, 0.8333, 0.13], ["N", 1.0, 0.3333, 0.13], ["Ga", 0.1667, 0.6667, 0.1736], ["Ga", 0.3333, 1.0, 0.1736], ["Ga", 0.1667, 0.1667, 0.1736], ["Ga", 0.3333, 0.5, 0.1736], ["Ga", 0.5, 0.8333, 0.1736], ["Ga", 0.5, 0.3333, 0.1736], ["Ga", 0.6667, 0.6667, 0.1736], ["Ga", 0.8333, 1.0, 0.1736], ["Ga", 0.6667, 0.1667, 0.1736], ["Ga", 0.8333, 0.5, 0.1736], ["Ga", 0.0, 0.8333, 0.1736], ["Ga", 1.0, 0.3333, 0.1736], ["N", 0.0, 0.5, 0.1878], ["N", 0.1667, 0.8333, 0.1878], ["N", 0.0, 0.0, 0.1878], ["N", 0.1667, 0.3333, 0.1878], ["N", 0.3333, 0.6667, 0.1878], ["N", 0.3333, 0.1667, 0.1878], ["N", 0.5, 0.5, 0.1878], ["N", 0.6667, 0.8333, 0.1878], ["N", 0.5, 0.0, 0.1878], ["N", 0.6667, 0.3333, 0.1878], ["N", 0.8333, 0.6667, 0.1878], ["N", 0.8333, 0.1667, 0.1878], ["Ga", 0.0, 0.5, 0.2314], ["Ga", 0.1667, 0.8333, 0.2314], ["Ga", 0.0, 0.0, 0.2314], ["Ga", 0.1667, 0.3333, 0.2314], ["Ga", 0.3333, 0.6667, 0.2314], ["Ga", 0.3333, 0.1667, 0.2314], ["Ga", 0.5, 0.5, 0.2314], ["Ga", 0.6667, 0.8333, 0.2314], ["Ga", 0.5, 0.0, 0.2314], ["Ga", 0.6667, 0.3333, 0.2314], ["Ga", 0.8333, 0.6667, 0.2314], ["Ga", 0.8333, 0.1667, 0.2314], ["N", 0.1667, 0.6667, 0.2457], ["N", 0.3333, 1.0, 0.2457], ["N", 0.1667, 0.1667, 0.2457], ["N", 0.3333, 0.5, 0.2457], ["N", 0.5, 0.8333, 0.2457], ["N", 0.5, 0.3333, 0.2457], ["N", 0.6667, 0.6667, 0.2457], ["N", 0.8333, 1.0, 0.2457], ["N", 0.6667, 0.1667, 0.2457], ["N", 0.8333, 0.5, 0.2457], ["N", 0.0, 0.8333, 0.2457], ["N", 1.0, 0.3333, 0.2457], ["H", 0.3333, 1.0, 0.2684], ["H", 0.1667, 0.1667, 0.2684], ["H", 0.3333, 0.5, 0.2684], ["H", 0.5, 0.8333, 0.2684], ["H", 0.6667, 0.6667, 0.2684], ["H", 0.6667, 0.1667, 0.2684], ["H", 0.8333, 0.5, 0.2684], ["H", 0.0, 0.8333, 0.2684], ["H", 1.0, 0.3333, 0.2684], ["O", 0.9223, 0.7877, 0.8882], ["O", 0.5025, 0.2833, 0.708], ["Be", 0.3374, 0.9923, 0.944], ["O", 0.31, 0.9763, 0.9092], ["Y", 0.2217, 0.2192, 0.8659], ["Be", 0.6832, 0.5358, 0.7866], ["O", 0.6839, 0.7996, 0.9592], ["Y", 0.8884, 0.1295, 0.8095], ["O", 0.4899, 0.775, 0.9203], ["Y", 0.2668, 0.2637, 0.6875], ["Be", 0.5324, 0.3278, 0.6744], ["Be", 0.7576, 0.8817, 0.8395], ["Be", 0.3986, 0.9915, 0.8379], ["O", 0.8291, 0.4876, 0.7085], ["O", 0.3119, 0.4023, 0.8288], ["Be", 0.5947, 0.1031, 0.7983], ["O", 0.5679, 0.4296, 0.868], ["Be", 0.8339, 0.5122, 0.9467], ["Be", 0.4223, 0.6948, 0.7796], ["Be", 0.9452, 0.931, 0.8982], ["O", 0.217, 0.9673, 0.7774], ["Be", 0.1517, 0.7026, 0.9485], ["O", 0.4771, 0.9833, 0.956], ["Be", 0.3274, 0.7938, 0.6784], ["Be", 0.0426, 0.5362, 0.8262], ["Be", 0.4054, 0.8389, 0.7378], ["O", 0.125, 0.8956, 0.8329], ["Be", 0.6384, 0.7963, 0.9255], ["O", 0.5149, 0.5784, 0.7286], ["O", 0.1587, 0.3637, 0.6659], ["O", 0.8092, 0.1586, 0.9006], ["O", 0.9191, 0.816, 0.7688], ["Y", 0.6803, 0.185, 0.9341], ["Be", 0.3147, 0.735, 0.8242], ["O", 0.8029, 0.6312, 0.9594], ["O", 0.2075, 0.8355, 0.6673], ["O", 0.0878, 0.2743, 0.787], ["O", 0.1669, 0.6371, 0.807], ["Be", 0.676, 0.6531, 0.9498], ["O", 0.0581, 0.4046, 0.91], ["O", 0.2677, 0.3345, 0.733], ["O", 0.1769, 0.3619, 0.9591], ["O", 0.6651, 0.8437, 0.6681], ["Be", 0.6094, 0.9872, 0.7491], ["O", 0.6742, 0.4387, 0.7582], ["Y", 0.1663, 0.1376, 0.7575], ["Be", 0.1879, 0.5026, 0.6817], ["Be", 0.1576, 0.3262, 0.818], ["Be", 0.0677, 0.9694, 0.6954], ["O", 0.8355, 0.1649, 0.9607], ["Y", 0.8791, 0.3119, 0.697], ["Y", 0.2807, 0.535, 0.9255], ["O", 0.6496, 0.6651, 0.7834], ["Y", 0.5246, 0.5856, 0.8288], ["Be", 0.8086, 0.4933, 0.6734], ["Be", 0.3679, 0.4886, 0.7412], ["O", 0.5472, 0.2286, 0.9034], ["Be", 0.3681, 0.3157, 0.8114], ["O", 0.1012, 0.4792, 0.7112], ["Be", 0.7751, 0.0238, 0.8845], ["O", 0.9746, 0.8251, 0.7096], ["O", 0.7874, 0.1329, 0.6661], ["O", 0.495, 0.4573, 0.6665], ["Be", 0.833, 0.475, 0.743], ["O", 0.8548, 0.4787, 0.9115], ["O", 0.8021, 0.5512, 0.8123], ["O", 0.1753, 0.8584, 0.9591], ["Y", 0.0935, 0.4671, 0.7621], ["O", 0.1509, 0.6667, 0.9149], ["Y", 0.153, 0.8043, 0.877], ["O", 0.0634, 0.0467, 0.6674], ["O", 0.6774, 0.3489, 0.6629], ["O", 0.0561, 0.2571, 0.8454], ["O", 0.4442, 0.0195, 0.8048], ["O", 0.032, 0.0198, 0.9591], ["O", 0.8528, 0.33, 0.7474], ["O", 0.6544, 0.6501, 0.9133], ["O", 0.6719, 0.2672, 0.7965], ["O", 0.7007, 0.3601, 0.9594], ["Be", 0.5363, 0.3258, 0.7395], ["O", 0.7015, 0.083, 0.7781], ["O", 0.0637, 0.0799, 0.8966], ["Be", 0.6028, 0.7105, 0.7483], ["O", 0.0134, 0.5782, 0.8569], ["O", 0.4362, 0.7141, 0.8135], ["O", 0.2476, 0.1655, 0.8137], ["O", 0.3023, 0.7017, 0.9613], ["O", 0.9559, 0.0391, 0.7366], ["O", 0.4252, 0.1235, 0.8575], ["O", 0.3186, 0.5569, 0.765], ["Be", 0.7522, 0.7593, 0.8892], ["Y", 0.8027, 0.5683, 0.8656], ["Be", 0.5754, 0.2856, 0.8659], ["O", 0.3176, 0.3775, 0.9011], ["Be", 0.8038, 0.9763, 0.7264], ["O", 0.9601, 0.496, 0.6639], ["O", 0.5234, 0.4054, 0.8036], ["O", 0.9935, 0.6005, 0.7539], ["Be", 0.4334, 0.8257, 0.9444], ["O", 0.824, 0.913, 0.8087], ["Y", 0.009, 0.1926, 0.9325], ["Be", 0.0122, 0.518, 0.9202], ["O", 0.7294, 0.3362, 0.853], ["O", 0.3319, 0.8388, 0.8492], ["O", 0.741, 0.8137, 0.7307], ["Y", 0.9225, 0.3389, 0.8699], ["Y", 0.3866, 0.0443, 0.7003], ["Y", 0.041, 0.749, 0.7914], ["O", 0.208, 0.0661, 0.7136], ["Be", 0.5654, 0.3139, 0.7842], ["Be", 0.7833, 0.3899, 0.8188], ["Be", 0.2066, 0.0116, 0.8107], ["Be", 0.6618, 0.9856, 0.6804], ["Y", 0.5167, 0.4105, 0.9171], ["O", 0.6978, 0.0242, 0.7181], ["O", 0.5155, 0.8083, 0.7551], ["O", 0.4423, 0.2104, 0.7637], ["Y", 0.6623, 0.6656, 0.6905], ["O", 0.7652, 0.0181, 0.851], ["O", 0.298, 0.7937, 0.7137], ["O", 0.0034, 0.5538, 0.9593], ["O", 0.5141, 0.5188, 0.9586], ["O", 0.7854, 0.9087, 0.9031], ["Be", 0.796, 0.8013, 0.7862], ["O", 0.3138, 0.1167, 0.9581], ["O", 0.9308, 0.386, 0.8155], ["Y", 0.0513, 0.6758, 0.7035], ["O", 0.298, 0.646, 0.6667], ["O", 0.3882, 0.1817, 0.6618], ["O", 0.4643, 0.9977, 0.7459], ["O", 0.814, 0.6339, 0.6642], ["Be", 0.155, 0.9983, 0.954], ["Be", 0.4206, 0.0947, 0.8912], ["Be", 0.3849, 0.0437, 0.7722], ["O", 0.7039, 0.7373, 0.8553], ["Be", 0.9073, 0.8615, 0.7366], ["Be", 0.7539, 0.2415, 0.7703], ["O", 0.4908, 0.9531, 0.6694]]}, "definitions": "The barrier for holes is the channel's valence edge less the insulator's, and that for electrons is the insulator's conduction edge less the channel's. By our own rule, the glass's valence edge passes over one filled level for every 20 anions, which in oxides usually puts it 0.2 to 0.7 eV under the highest, and with nitrogen can put it further. Its conduction edge passes over up to as many empty levels that are spread over fewer than ten atoms.", "run_times": ["r²SCAN and HSE06 on the channel's crystal (4 atoms): 11 s on 16 vCPUs (Intel Xeon).", "melt, quench and vibrations of the glass with PET-MAD, 6 runs (129 atoms): 2,192 to 3,341 s each on 4 vCPUs (AMD EPYC).", "r²SCAN relaxation of the glass in the DFT code, 6 runs (129 atoms): 73 to 225 s each on 16 vCPUs (AMD EPYC, Intel Xeon).", "levels of the glass in the DFT code, once with HSE06 and twice with dielectric-dependent PBE0, 6 runs (129 atoms): 179 to 435 s each on 16 vCPUs (AMD EPYC, Intel Xeon).", "melt and quench of the insulator on the channel with PET-MAD, 10 runs (306 atoms): 1,515 to 4,765 s each on 16 vCPUs (AMD EPYC).", "r²SCAN relaxation of the stack in the DFT code, 10 runs (396 atoms): 305 to 445 s each on 16 vCPUs (AMD EPYC)."]}